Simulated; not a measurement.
{"material": "amorphous Al₀.₇Zn₀.₃O₁.₃₅ on GaN", "family": "amorphous insulators on GaN and silicon carbide", "design": {"channel": "GaN", "host": "Al", "guest": "Zn", "share": 0.3, "nitrogen": 0}, "what": "one cell of amorphous Al₀.₇Zn₀.₃O₁.₃₅", "formula": "Al38Zn16O73", "method": "Quenched from the melt with the learned potential PET-MAD, which also gave the vibrations, and relaxed with its cell in r²SCAN (our DFT code). The gap with vibrations is from one snapshot, so its difference from the gap at rest is noisy. A gap is at Γ. It passes over one filled level for every 20 anions, and up to as many empty ones that are spread over fewer than ten atoms. Our DFT code is version 0.2.0, and VASP is version 6.6.1, in our patched build r10. PET-MAD gives forces in two ways, as the gradient of its energy and by a quicker direct prediction, which needn't agree with it. This cell was quenched with the gradient, and the glasses in the method's own check against measurements with the direct forces. The optical permittivity is from r²SCAN in VASP.", "check_against_measurements": {"summary": "Barriers for holes were compared with 18 photoemission values from three groups, mostly of simple oxides on GaN. A change of insulator within one group's values was 0.63 eV off, against 1.03 eV for predicting no change, but among the metal oxides alone it was hardly better than predicting no change. Barriers for electrons failed the same check (1.6 eV off, no better than no change), and oxynitrides, the interface's own dipole and the other properties are unchecked.", "properties": {"barrier for holes": {"bar": "missed, with an error in a change of 0.63 eV, where 0.5 was allowed and predicting no change gives 1.03", "least_change_taken_as_resolved": "0.65 eV"}}, "failed": {"barrier for electrons": "an error in a change of 1.63 eV, against a bar of 0.50 and 1.60 for predicting no change"}}, "known_limit": "Against 12 measured cases on GaN and SiC, ten of this method's conduction edges were within about 0.8 eV, as often high as low. MgO's was about 3 eV too low, and that of an oxide of Al and Ti 1.5 eV too high. So a change in the barrier for electrons between insulators was no better than predicting none.", "caveats": ["By our own rule, a cell is partly crystallised if its cations' strongest Bragg peak is over half a perfect crystal's. Glassy ones have 0.15 to 0.4 of it, and some lie between.", "The hybrid's gaps of these glasses can miss those of real films by about 2 eV either way. Silica's is 9.9 eV against a measured 8.9 (Afanas'ev and Stesmans, 2000), and MgO's barriers on GaN are 2.3 eV for holes and 0.1 for electrons, against a measured 1.2 and 2.8 (Supardan and colleagues, 2019)."], "quench_ps": 13.8, "partly_crystallised": false, "density_g_cm3": 3.522, "optical_permittivity_zz": 2.875, "gap_ev": {"r2scan": 3.138, "hse06": 4.338, "dielectric_dependent_pbe0": 6.062, "dielectric_dependent_pbe0_with_vibrations": 5.96}, "cations": {"Al": {"anions_around": 4.395, "median_bond_angstrom": 1.79}, "Zn": {"anions_around": 3.688, "median_bond_angstrom": 1.951}}, "largest_force_left_ev_angstrom": 0.038, "structure_from_learned_potential": {"lattice_angstrom": [[11.537, 0.0, 0.0], [0.0, 11.537, 0.0], [0.0, 0.0, 11.537]], "sites_fractional": [["Al", 0.4623, 0.7626, 0.6391], ["O", 0.7019, 0.9216, 0.2705], ["O", 0.6534, 0.9199, 0.7661], ["Zn", 0.869, 0.4163, 0.1853], ["Al", 0.6253, 0.0207, 0.0278], ["Al", 0.9306, 0.6966, 0.5785], ["O", 0.5672, 0.3578, 0.0324], ["Al", 0.5256, 0.2102, 0.405], ["O", 0.1929, 0.529, 0.587], ["O", 0.8009, 0.7137, 0.5004], ["O", 0.6343, 0.1095, 0.1522], ["O", 0.9959, 0.0996, 0.9197], ["Al", 0.0116, 0.8076, 0.8303], ["O", 0.9159, 0.155, 0.5121], ["Al", 0.7918, 0.6146, 0.978], ["O", 0.6946, 0.1114, 0.6358], ["Al", 0.358, 0.0524, 0.9805], ["O", 0.1011, 0.4709, 0.7839], ["O", 0.3045, 0.6762, 0.3628], ["O", 0.0769, 0.8478, 0.99], ["O", 0.3116, 0.9527, 0.0945], ["Al", 0.2118, 0.6125, 0.719], ["Zn", 0.1004, 0.3803, 0.2637], ["O", 0.2962, 0.5541, 0.8313], ["O", 0.4366, 0.1287, 0.524], ["O", 0.2722, 0.375, 0.3964], ["O", 0.9915, 0.7053, 0.1593], ["O", 0.2449, 0.0626, 0.8901], ["Zn", 0.3856, 0.004, 0.231], ["Al", 0.1148, 0.0552, 0.8204], ["O", 0.7134, 0.4679, 0.6798], ["O", 0.4557, 0.7465, 0.7996], ["Zn", 0.2603, 0.217, 0.3247], ["Al", 0.1787, 0.8711, 0.1013], ["Al", 0.6429, 0.5853, 0.7516], ["O", 0.9599, 0.3194, 0.3244], ["Al", 0.2048, 0.4504, 0.9114], ["Al", 0.014, 0.572, 0.8748], ["O", 0.752, 0.4956, 0.0638], ["O", 0.072, 0.762, 0.5425], ["Al", 0.3805, 0.9876, 0.519], ["O", 0.7221, 0.3129, 0.8615], ["O", 0.1021, 0.9101, 0.7557], ["Al", 0.7621, 0.1798, 0.5172], ["Al", 0.6505, 0.8004, 0.1828], ["Al", 0.4485, 0.2408, 0.6332], ["O", 0.9277, 0.3296, 0.696], ["O", 0.5145, 0.2133, 0.7667], ["Al", 0.4312, 0.6117, 0.8634], ["O", 0.2323, 0.7274, 0.12], ["Al", 0.259, 0.2771, 0.052], ["O", 0.1861, 0.2667, 0.1816], ["Al", 0.2373, 0.3825, 0.5439], ["O", 0.8845, 0.8824, 0.8945], ["O", 0.6045, 0.6817, 0.6431], ["O", 0.5618, 0.3144, 0.2939], ["O", 0.9516, 0.5418, 0.5689], ["Zn", 0.1708, 0.9693, 0.3854], ["O", 0.0942, 0.1363, 0.7001], ["Al", 0.8153, 0.3948, 0.7717], ["O", 0.1227, 0.1295, 0.3796], ["Al", 0.1176, 0.6249, 0.1269], ["O", 0.3735, 0.921, 0.377], ["O", 0.2876, 0.7373, 0.6442], ["O", 0.4417, 0.5158, 0.2114], ["Al", 0.953, 0.9437, 0.2412], ["Al", 0.0358, 0.4423, 0.648], ["O", 0.416, 0.1501, 0.3009], ["Al", 0.9781, 0.1742, 0.3706], ["Al", 0.46, 0.4678, 0.0677], ["O", 0.1081, 0.5406, 0.997], ["O", 0.0989, 0.6827, 0.7943], ["Zn", 0.9975, 0.2553, 0.9808], ["O", 0.1071, 0.9279, 0.2329], ["O", 0.0911, 0.3322, 0.5548], ["O", 0.7771, 0.3326, 0.4982], ["O", 0.8782, 0.4958, 0.8634], ["O", 0.6295, 0.5266, 0.4547], ["O", 0.8599, 0.2961, 0.0687], ["O", 0.9288, 0.6817, 0.9426], ["O", 0.7007, 0.7133, 0.3146], ["O", 0.8846, 0.0767, 0.2913], ["O", 0.467, 0.6092, 0.0087], ["Zn", 0.5592, 0.4738, 0.3183], ["Al", 0.1683, 0.8489, 0.6326], ["O", 0.4958, 0.7796, 0.226], ["Zn", 0.3018, 0.5156, 0.3057], ["Al", 0.6478, 0.6751, 0.4886], ["Zn", 0.3928, 0.6982, 0.127], ["O", 0.3285, 0.4115, 0.011], ["O", 0.3287, 0.3259, 0.6438], ["O", 0.6976, 0.9115, 0.5047], ["Zn", 0.5371, 0.3478, 0.8524], ["Zn", 0.5466, 0.8588, 0.8855], ["O", 0.9091, 0.7588, 0.7132], ["O", 0.8952, 0.9444, 0.1018], ["O", 0.477, 0.9182, 0.6155], ["O", 0.7014, 0.6654, 0.8656], ["O", 0.6698, 0.1385, 0.3985], ["O", 0.7829, 0.7236, 0.1082], ["O", 0.501, 0.7357, 0.4789], ["Zn", 0.8905, 0.4465, 0.4346], ["Zn", 0.7709, 0.8079, 0.7859], ["Al", 0.728, 0.356, 0.0092], ["Al", 0.7651, 0.8382, 0.395], ["O", 0.6206, 0.8702, 0.0463], ["O", 0.5002, 0.0215, 0.9391], ["Zn", 0.6629, 0.1344, 0.8026], ["O", 0.5477, 0.3094, 0.5331], ["Al", 0.6314, 0.9671, 0.6234], ["O", 0.9016, 0.8253, 0.3239], ["Al", 0.0081, 0.218, 0.6206], ["Al", 0.9308, 0.7999, 0.0427], ["Al", 0.4206, 0.774, 0.3593], ["Al", 0.7229, 0.07, 0.2722], ["O", 0.8731, 0.5376, 0.2938], ["O", 0.1473, 0.5314, 0.241], ["O", 0.1502, 0.3076, 0.9482], ["O", 0.7403, 0.0763, 0.9431], ["O", 0.5253, 0.5066, 0.8067], ["Al", 0.8787, 0.0161, 0.9634], ["O", 0.3776, 0.1835, 0.0585], ["Zn", 0.1919, 0.6643, 0.4771], ["O", 0.2322, 0.954, 0.5428], ["Al", 0.6591, 0.411, 0.5463], ["Al", 0.8586, 0.6836, 0.2479], ["Zn", 0.51, 0.2302, 0.1575]]}, "structure_after_r2scan": {"lattice_angstrom": [[11.278, -0.279, 0.072], [-0.279, 11.795, -0.05], [0.072, -0.05, 11.489]], "sites_fractional": [["Al", 0.4667, 0.7618, 0.64], ["O", 0.6995, 0.9182, 0.2757], ["O", 0.6583, 0.9125, 0.7644], ["Zn", 0.8709, 0.4231, 0.1844], ["Al", 0.6277, 0.0195, 0.0311], ["Al", 0.9295, 0.6903, 0.5798], ["O", 0.5648, 0.3613, 0.0325], ["Al", 0.5231, 0.2081, 0.4043], ["O", 0.1954, 0.5283, 0.5876], ["O", 0.7996, 0.7152, 0.5038], ["O", 0.6262, 0.101, 0.1597], ["O", 0.0015, 0.0959, 0.9215], ["Al", 0.0145, 0.804, 0.8336], ["O", 0.9104, 0.16, 0.512], ["Al", 0.7871, 0.6168, 0.9787], ["O", 0.6889, 0.1156, 0.6449], ["Al", 0.3614, 0.058, 0.9741], ["O", 0.0968, 0.4762, 0.7839], ["O", 0.3067, 0.6769, 0.3615], ["O", 0.0802, 0.8494, 0.9899], ["O", 0.3174, 0.9587, 0.0902], ["Al", 0.2134, 0.6129, 0.7209], ["Zn", 0.106, 0.3806, 0.258], ["O", 0.2966, 0.5558, 0.8318], ["O", 0.4309, 0.1254, 0.525], ["O", 0.2705, 0.38, 0.3911], ["O", 0.9906, 0.7059, 0.1614], ["O", 0.2511, 0.065, 0.8783], ["Zn", 0.3906, 0.0031, 0.2319], ["Al", 0.1156, 0.0538, 0.8141], ["O", 0.7112, 0.4642, 0.6799], ["O", 0.4569, 0.7457, 0.8018], ["Zn", 0.2588, 0.2211, 0.3205], ["Al", 0.1813, 0.8743, 0.1027], ["Al", 0.6443, 0.58, 0.7503], ["O", 0.9592, 0.3216, 0.323], ["Al", 0.2012, 0.4528, 0.9124], ["Al", 0.0119, 0.5741, 0.876], ["O", 0.7503, 0.5002, 0.0674], ["O", 0.0737, 0.7545, 0.5422], ["Al", 0.3874, 0.9822, 0.5178], ["O", 0.7163, 0.3106, 0.8628], ["O", 0.104, 0.908, 0.7534], ["Al", 0.7556, 0.1816, 0.5216], ["Al", 0.6523, 0.8007, 0.1815], ["Al", 0.4399, 0.2372, 0.6332], ["O", 0.9252, 0.3285, 0.6994], ["O", 0.5019, 0.2144, 0.7693], ["Al", 0.436, 0.6123, 0.8657], ["O", 0.2308, 0.7342, 0.1202], ["Al", 0.2582, 0.2783, 0.0438], ["O", 0.1854, 0.2664, 0.1764], ["Al", 0.239, 0.3858, 0.5406], ["O", 0.8855, 0.8772, 0.8951], ["O", 0.5997, 0.6699, 0.6425], ["O", 0.5723, 0.3083, 0.2926], ["O", 0.9498, 0.5389, 0.5684], ["Zn", 0.1632, 0.9786, 0.3909], ["O", 0.0844, 0.1313, 0.6958], ["Al", 0.8111, 0.3935, 0.7711], ["O", 0.1185, 0.1332, 0.3811], ["Al", 0.1153, 0.6267, 0.1287], ["O", 0.3924, 0.9197, 0.3751], ["O", 0.291, 0.737, 0.6423], ["O", 0.4486, 0.5072, 0.2138], ["Al", 0.9528, 0.9498, 0.2417], ["Al", 0.0353, 0.4436, 0.6458], ["O", 0.41, 0.1509, 0.3001], ["Al", 0.9743, 0.1798, 0.3703], ["Al", 0.4631, 0.4711, 0.0679], ["O", 0.1051, 0.5417, 0.9985], ["O", 0.1036, 0.6848, 0.7968], ["Zn", 0.9906, 0.2496, 0.9786], ["O", 0.1107, 0.9355, 0.2331], ["O", 0.0894, 0.3337, 0.5555], ["O", 0.7751, 0.3313, 0.4992], ["O", 0.8704, 0.498, 0.8635], ["O", 0.6285, 0.5206, 0.455], ["O", 0.8587, 0.3068, 0.0667], ["O", 0.9303, 0.682, 0.9453], ["O", 0.7007, 0.7132, 0.3182], ["O", 0.8827, 0.0785, 0.2893], ["O", 0.469, 0.611, 0.0121], ["Zn", 0.5678, 0.464, 0.3139], ["Al", 0.1707, 0.8428, 0.6324], ["O", 0.4987, 0.7729, 0.2235], ["Zn", 0.3048, 0.521, 0.3028], ["Al", 0.6466, 0.6663, 0.486], ["Zn", 0.391, 0.7044, 0.12], ["O", 0.3284, 0.4145, 0.0081], ["O", 0.3263, 0.3272, 0.6397], ["O", 0.7221, 0.9255, 0.5107], ["Zn", 0.5242, 0.3467, 0.8559], ["Zn", 0.5475, 0.8606, 0.8869], ["O", 0.9104, 0.7471, 0.7172], ["O", 0.8964, 0.9416, 0.102], ["O", 0.483, 0.9158, 0.6141], ["O", 0.6989, 0.6632, 0.8654], ["O", 0.6635, 0.1348, 0.4027], ["O", 0.7798, 0.7257, 0.1091], ["O", 0.5083, 0.7377, 0.4788], ["Zn", 0.8921, 0.4443, 0.4312], ["Zn", 0.7714, 0.8043, 0.7813], ["Al", 0.7275, 0.3636, 0.0075], ["Al", 0.7672, 0.8397, 0.4002], ["O", 0.6198, 0.8721, 0.0465], ["O", 0.5071, 0.0259, 0.935], ["Zn", 0.6511, 0.1394, 0.8126], ["O", 0.5433, 0.3054, 0.532], ["Al", 0.6406, 0.9685, 0.6266], ["O", 0.9039, 0.8303, 0.3238], ["Al", 0.0046, 0.2197, 0.6228], ["Al", 0.9311, 0.7997, 0.0456], ["Al", 0.4278, 0.7747, 0.3594], ["Al", 0.7178, 0.0646, 0.2785], ["O", 0.8695, 0.5403, 0.2959], ["O", 0.1465, 0.5332, 0.2388], ["O", 0.1466, 0.3097, 0.9429], ["O", 0.746, 0.0755, 0.945], ["O", 0.5237, 0.5033, 0.8133], ["Al", 0.8803, 0.0091, 0.9627], ["O", 0.378, 0.1894, 0.0492], ["Zn", 0.1939, 0.661, 0.4784], ["O", 0.2339, 0.9465, 0.5378], ["Al", 0.6573, 0.4084, 0.5453], ["Al", 0.8556, 0.6849, 0.2518], ["Zn", 0.5102, 0.2299, 0.1563]]}, "run_times": ["r²SCAN and HSE06 on the channel's crystal in our DFT code (4 atoms): 11 s on 16 vCPUs (Intel Xeon).", "melt and quench of the insulator on the channel with PET-MAD, 10 runs (311 atoms): 808 to 1,613 s each on 16 vCPUs (AMD EPYC, Intel Xeon).", "r²SCAN relaxation of the stack in our DFT code, 10 runs (401 atoms): 300 to 1,092 s each on 16 vCPUs (AMD EPYC, Intel Xeon).", "melt, quench and vibrations of the glass with PET-MAD, on its energy's gradient, 6 runs (127 atoms): 3,914 to 4,303 s each on 4 vCPUs (AMD EPYC).", "r²SCAN relaxation of the glass in our DFT code, 6 runs (127 atoms): 109 to 263 s each on 16 vCPUs (AMD EPYC, Intel Xeon).", "levels of the glass in our DFT code, once with HSE06 and twice with dielectric-dependent PBE0, 6 runs (127 atoms): 219 to 488 s each on 16 vCPUs (AMD EPYC, Intel Xeon)."]}